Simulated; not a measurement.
{"formula": "Rb2Cu2ScS4", "space_group": "C2/m", "property": "orbital make-up of the electronic states", "method": {"name": "r²SCAN, with Löwdin's projections of the states", "program": "our DFT code", "known_error": "In our tests on 61 crystals, our DFT code and VASP agreed within 0.05 eV on a centre and 1 point on a share nine times in ten, but another choice of orbitals often changes a share by 10 to 60% of itself, and typically moves a centre by 0.1 eV, or by 0.3 for an early metal's d and 0.7 for a metal's p."}, "notes": ["Our DFT code projects the states on free atoms' orbitals, made orthogonal by Löwdin's method, and our own script averages over energy, so counts and shares are approximate.", "A shell's centre is the mean energy of the middle 80% of its filled states, over all its element's atoms, and its marks are the means around their 10% and 90% points. Its count includes its share of the bonds, so a formally empty shell has one too.", "Energies are from the Fermi level, and states are counted down to −12 eV, or −17 for Rb 4p, Sc 3d and S 3p. A shell may have gaps between its marks, so its centre is a mean and needn't be a level. Weight in a distant band can pull a mark far out, and the centre too.", "Densities of states are of both spins, and are converged to about 5%, except beside narrow peaks and in dips. Those at the Fermi level are averaged over about 0.1 eV, so beside a steep edge they take in its tail.", "The empty d shell of Rb isn't projected on, though those of Ca, Sr and Ba are. So the other atoms' figures take in part of that weight, and can read up to about a fifth higher than they would beside one of those three.", "The rest of the states lies in shells that aren't named, such as most elements' outer s, or in no orbital, as between the atoms. Most metals' empty p shells aren't projected on, so their neighbours' counts and shares take in part of that weight.", "The d shell of Sc is wide enough to take in part of the neighbours' states, so its weight in the filled states and at the Fermi level can be too high.", "These states are calculated without spin–orbit coupling, which would split Rb 4p."], "structure": {"cell": {"a": 14.191, "b": 3.779, "c": 7.748, "beta": 107.87}, "sites": [["Rb", "4i", 0.1316, 0, 0.5524], ["Cu", "4i", 0.3184, 0, 0.0138], ["Sc", "2a", 0, 0, 0], ["S", "4i", 0.1961, 0, 0.1638], ["S", "4i", 0.4785, 0, 0.2149]], "relaxed_in": "r²SCAN", "starting_structure": "a calculated one from the Alexandria database"}, "values": {"filled_shells": {"Rb 4p": {"electrons_per_atom": 6.0, "centre_eV": -11.09, "lower_mark_eV": -11.6, "upper_mark_eV": -10.9}, "Cu 3d": {"electrons_per_atom": 9.6, "centre_eV": -2.19, "lower_mark_eV": -3.8, "upper_mark_eV": -0.6}, "Sc 3d": {"electrons_per_atom": 1.6, "centre_eV": null, "lower_mark_eV": null, "upper_mark_eV": -0.8}, "S 3p": {"electrons_per_atom": 5.0, "centre_eV": -2.72, "lower_mark_eV": -4.6, "upper_mark_eV": -0.5}}, "states_at_the_fermi_level_per_eV_per_atom": 0.33, "mean_states_per_eV_per_atom_in_ranges_from_the_fermi_level": {"−1.5 to 0 eV": 0.86, "−0.3 to 0 eV": 0.56, "0 to 0.3 eV": 0.27, "0 to 1.5 eV": 0.074}, "shares_at_the_fermi_level_percent": {"S 3p": 55, "Cu 3d": 39, "Sc 3d": 2, "the rest": 4}, "states_at_the_fermi_level_per_eV_per_atom_of_its_element": {"Cu 3d": 0.58, "Sc 3d": 0.053, "S 3p": 0.41}}, "ground_state": {"method": "r²SCAN", "program": "our DFT code", "energy_above_hull_meV_per_atom": 4, "magnetic_order": "none"}, "notes_on_the_results": {"notes": ["Part of Sc 3d lies far down, among the s bands, which pull its lower mark down to −9.2 eV, and can pull its centre too, which comes out at −2.80 eV, so neither is given as a value.", "Within 1.5 eV of the Fermi level the density of states, per eV and atom and averaged over about 0.1 eV, is highest (1.26) at −0.60 eV. It stays above half of that from −0.83 to −0.18 eV. Within 1.5 eV of the Fermi level it is lowest (0.000) at +1.25 eV."]}, "run_times": {"this_property": ["Our DFT code, r²SCAN single point with density of states (9 atoms, 500 k-points, 2,916-point k-mesh for the density of states): 94 s on 16 vCPUs (Intel Xeon)."]}}